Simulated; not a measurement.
{"formula": "In2BiSb", "space_group": "I-42d", "property": "surface energy and work function", "of": {"face": "(0 0 1)", "termination": "half a plane of In, with BiSb at 1.65 Å beneath it as cut"}, "method": {"name": "r²SCAN+rVV10 on a slab", "program": "dft", "known_error": "In our r²SCAN tests, work functions were 0.2 eV too low on average and up to 0.7 (37 faces of 16 crystals), and five elements' mean surface energies within 21% of measurement; compounds' are untested."}, "notes": ["The surface stress is rough: in our test on one face of a metal, it went from 0.8 to 1.9 N/m with the mesh and the thickness.", "The cut leaves half of one plane on each side, and a face that ends in a whole plane can have very different values.", "The cut breaks 4.6 In–Bi (2.90 Å) and 4.6 In–Sb (2.83 Å) bonds per nm², for the two new faces together.", "The slab is bare and stoichiometric. A learned potential (PET-OMat) chose its cut and starting positions, from which r²SCAN+rVV10 relaxed it. A reconstruction may have been missed, and no other thickness was tried.", "The values leave out spin–orbit coupling."], "caution": "Some of these results are doubtful; see the notes after them.", "values": {"surface_energy_J_per_m2": 0.57, "work_function_eV": null, "tensile_surface_stress_averaged_over_directions_N_per_m": 0.6, "outer_atoms_move_out_from_slab_middle_A": {"In": -1.45}}, "structure": {"cell": {"a": 6.619, "c": 13.223}, "sites": [["In", "8d", 0.2589, 0.25, 0.125], ["Bi", "4a", 0, 0, 0], ["Sb", "4b", 0, 0, 0.5]], "relaxed_in": "r²SCAN+rVV10", "starting_structure": "a calculated one from the Alexandria database", "slab": {"atoms": 16, "thickness_A": 13.2, "surface_cell": {"a": 6.62, "b": 6.62, "gamma": 90.0}}}, "ground_state": {"method": "r²SCAN+rVV10", "program": "dft", "energy_above_hull_meV_per_atom": 2, "magnetic_order": "none"}, "notes_on_the_results": {"notes": ["The crystal has next to no gap, but the slab has one of 0.67 eV, and its Fermi level is taken at the middle of that. So its levels are unreliable, and aren't given as values.", "Relaxing moves In atoms by up to 1.4 Å, so the values are of a face that has rearranged, and may no longer end as it was cut.", "The remaining notes are on the crystal's structure and ground state.", "The ground state's bands, in r²SCAN+rVV10, touch or overlap only slightly, and that functional can close a real gap."]}, "run_times": {"this_property": ["The learned potential PET-OMat, first guess at the structure, which DFT may not use (8 atoms): 7 s on 4 vCPUs (AMD EPYC).", "The learned potential PET-OMat, screening and relaxations of candidate slabs, 3 runs (at most 112 atoms): from 49 s (1 face) to 7.0 min (13 faces) on 16 vCPUs, summing to 8.8 min.", "r²SCAN+rVV10 relaxation in a fixed cell (24 atoms, 25 k-points, cell with vacuum, 5 steps): 6 s on one H100 GPU.", "r²SCAN+rVV10 relaxation in a fixed cell (16 atoms, 36 k-points, cell with vacuum, 5 steps): 88 s on 4 vCPUs (Intel Xeon 6975P-C).", "r²SCAN+rVV10 single point, 5 runs: from 38 s (8 atoms, 686 k-points) to 2.9 min (24 atoms, 49 k-points, cell with vacuum) on 4 vCPUs, summing to 10 min.", "r²SCAN+rVV10 single point with band energies (24 atoms, 49 k-points, bands at 20 k-points, cell with vacuum): 6 s on one H100 GPU.", "r²SCAN+rVV10 single point with band energies, 2 runs (cell with vacuum): 66 s (16 atoms, 81 k-points, bands at 16 k-points) and 7.3 min (48 atoms, 36 k-points, bands at 17 k-points) on 16 vCPUs (Intel Xeon).", "r²SCAN+rVV10 relaxation in a fixed cell, 3 runs (cell with vacuum): from 85 s (24 atoms, 30 k-points, 7 steps) to 3.7 min (48 atoms, 15 k-points, 7 steps) on 16 vCPUs, summing to 8.1 min.", "r²SCAN+rVV10 single point, 5 runs: from 54 s (24 atoms, 63 k-points, cell with vacuum) to 5.0 min (48 atoms, 35 k-points, cell with vacuum) on 16 vCPUs, summing to 14 min.", "Together these used 11 vCPU-hours and 12 s of an H100.", "These runs were for 5 cuts of its faces together."]}}